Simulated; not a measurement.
{"formula": "ScMgPtGa", "space_group": "F-43m", "property": "Bader charges", "method": {"name": "r²SCAN, with Bader's analysis of the density", "program": "our DFT code", "known_error": "In our tests on over 100 crystals, our DFT code's and VASP's mean charges of an element differed by 0.01 e in the median, and by about 0.3 e at most, in perchlorates, where our DFT code's match a calculation with all the electrons."}, "notes": ["A Bader charge is not an oxidation state: in a salt it's usually smaller, and in an alloy it also counts how the atoms share the space.", "Our own script averages the atoms' charges, and gives any maximum of the density on a bond between two like atoms of a non-metal or metalloid to those atoms.", "Electrons between the atoms, as in an electride, count as an atom's unless the density has a maximum there.", "The values leave out spin–orbit coupling."], "values": {"mean_charges_e": {"Sc": 1.55, "Mg": 1.6, "Pt": -2.26, "Ga": -0.89}, "mean_basin_volumes_Å3": {"Sc": 10.7, "Mg": 5.6, "Pt": 30.3, "Ga": 22.2}}, "structure": {"cell": {"a": 6.505}, "sites": [["Sc", "4a", 0, 0, 0], ["Mg", "4b", 0.5, 0.5, 0.5], ["Pt", "4c", 0.25, 0.25, 0.25], ["Ga", "4d", 0.75, 0.75, 0.75]], "relaxed_in": "r²SCAN", "starting_structure": "a calculated one from the Alexandria database"}, "ground_state": {"method": "r²SCAN", "program": "our DFT code", "energy_above_hull_meV_per_atom": 84, "magnetic_order": "none"}, "run_times": {"this_property": ["Our DFT code, r²SCAN single point with Bader charges (4 atoms, 15×15×15 k-mesh): 15 s on 4 vCPUs (AMD EPYC)."]}}